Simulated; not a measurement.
{"formula": "Sc4NCl5", "space_group": "C2/m", "property": "plasma frequency and Fermi velocity", "method": {"name": "r²SCAN", "program": "The DFT code and BoltzTraP2 26.3.1", "known_error": "In our tests on 28 metals, its plasma frequencies missed the measured ones by 13% in the median and were mostly too high, most of all in the magnets Fe and FeSn, at 1.7 and 2.6 times the measured."}, "notes": ["The sums over the Fermi surface are at 300 K, without spin–orbit coupling. The plasma frequency is Drude's, unscreened. All electrons are taken to have one mean free path λ, which isn't calculated. Correlations that make electrons heavier are left out."], "caution": "Some of these results are doubtful; see the notes after them.", "values": {"plasma_frequency_eV": 1.62, "rms_fermi_velocity_1e5_m_per_s": 3.74, "resistivity_times_mean_free_path_1e-16_ohm_m2": 76.6, "lowest_plasma_frequency_eV": 0.25, "highest_plasma_frequency_eV": 2.75, "resistivity_times_mean_free_path_along_best_axis_1e-16_ohm_m2": 26.8, "resistivity_times_mean_free_path_along_worst_axis_1e-16_ohm_m2": null}, "structure": {"cell": {"a": 15.893, "b": 3.446, "c": 7.219, "beta": 103.37}, "sites": [["Sc", "4i", 0.1385, 0, 0.074], ["Sc", "4i", 0.4994, 0, 0.202], ["N", "2a", 0, 0, 0], ["Cl", "2c", 0, 0, 0.5], ["Cl", "4i", 0.3309, 0, 0.1674], ["Cl", "4i", 0.3366, 0, 0.6614]], "relaxed_in": "r²SCAN", "starting_structure": "a calculated one from the Open Quantum Materials Database"}, "ground_state": {"method": "r²SCAN", "program": "dft", "energy_above_hull_meV_per_atom": 25, "magnetic_order": "none"}, "notes_on_the_results": {"notes": ["The plasma frequency is 2.75 eV along b, 0.43 at 2° from c and 0.25 at 2° from the normal to the bc plane, with a root mean square of 1.62. On their own k-mesh, these sums have 0.14 states per eV and atom at the Fermi level.", "The resistivity times λ is 26.8 × 10⁻¹⁶ Ω m² along b, 784 at 3° from c and 1900 at 3° from the normal to the bc plane, with a harmonic mean of 76.6. A product of over 999 isn't given as a value, since it is only rough, and the k-mesh's noise can make it far too low.", "These figures aren't quite converged: between the two densest k-meshes that were used, the lowest, the middle and the highest plasma frequency differ by 0.04, 0.02 and 0.13 eV, and their root mean square by 5%.", "A check of the slopes at some points suggests that the interpolation makes the plasma frequency about 3% too low.", "Its free electrons move almost only along one direction. Such a metal often opens a gap by a Peierls distortion, which needs a larger cell or less symmetry than the relaxation allows.", "The remaining notes are on the crystal's structure and ground state.", "The ground state's bands, in r²SCAN, touch or overlap only slightly, and that functional can close a real gap."]}, "run_times": {"this_property": ["r²SCAN single point with band energies, 15 runs (10 atoms, 135 k-points): from 12 s (bands at 320 k-points) to 1.8 min (bands at 2,269 k-points) on 16 vCPUs (Intel Xeon), summing to 12 min.", "BoltzTraP2, band interpolation and Boltzmann transport, 4 runs (10 atoms, 3 bands): from 2 s (128 irreducible k-points) to 21 s (2,269 irreducible k-points) on 4 vCPUs (Intel Xeon), summing to 29 s.", "BoltzTraP2, band interpolation and Boltzmann transport, 2 runs (10 atoms, 3 bands): 89 s (6,464 irreducible k-points) and 13 min (15,072 irreducible k-points) on 32 vCPUs.", "Together these used 11 vCPU-hours."]}}